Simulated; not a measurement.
{"formula": "LaAs", "space_group": "Pm-3m", "property": "Bader charges", "method": {"name": "r²SCAN+rVV10, with Bader's analysis of the density", "program": "our DFT code", "known_error": "In our tests on over 100 crystals, our DFT code's and VASP's mean charges of an element differed by 0.01 e in the median, and by about 0.3 e at most, in perchlorates, where our DFT code's match a calculation with all the electrons."}, "notes": ["A Bader charge is not an oxidation state: in a salt it's usually smaller, and in an alloy it also counts how the atoms share the space.", "Our own script averages the atoms' charges, and gives any maximum of the density on a bond between two like atoms of a non-metal or metalloid to those atoms.", "Electrons between the atoms, as in an electride, count as an atom's unless the density has a maximum there.", "The remaining notes are on the crystal's structure and ground state.", "A real form can lie above another if it is made at high pressure or temperature. DFT can also misrank two forms, as r²SCAN puts rutile above anatase, and hcp Co above bcc."], "values": {"mean_charges_e": {"La": 1.56, "As": -1.56}, "mean_basin_volumes_Å3": {"La": 22.2, "As": 29.5}}, "structure": {"cell": {"a": 3.726}, "sites": [["La", "1a", 0, 0, 0], ["As", "1b", 0.5, 0.5, 0.5]], "relaxed_in": "r²SCAN+rVV10", "starting_structure": "a calculated one from the Materials Project"}, "ground_state": {"method": "r²SCAN+rVV10", "program": "our DFT code", "energy_above_hull_meV_per_atom": 382, "magnetic_order": "none"}, "notes_on_the_results": {"notes": ["The remaining notes are on the crystal's structure and ground state.", "The crystal's relaxation began in space group P4/mmm with 2 atoms in the primitive cell, and ended within 0.03 Å of the higher symmetry of space group Pm-3m.", "The crystal lies 382 meV per atom above another structure of this formula, a measured one (COD 1527913) in space group Fm-3m."]}, "run_times": {"this_property": ["Our DFT code, r²SCAN+rVV10 single point with Bader charges (2 atoms, 3,888 k-points): 10 s on 4 vCPUs (AMD EPYC)."]}}